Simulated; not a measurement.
{"formula": "NbNiCu", "space_group": "P6/mmm", "property": "relaxed structure and formation energy", "method": {"name": "r²SCAN", "program": "dft", "known_error": "On alloys and other crystals with few anions or none in our tests, it missed measured formation enthalpies by 0.05 eV per atom and volumes by 1.5% on average. Its competing phases and elements may have used any of our builds. Put on one zero, their energies agreed within 0.13 meV per atom in nine of ten, but about one magnetic run in fifty ended in another state."}, "notes": ["A learned potential took the relaxation's first steps, and DFT finished it. No distortion of lower symmetry was looked for, except any that an order of spins or orbitals brings, so the crystal may be unstable against one.", "The hull is built from a list of measured and predicted phases of these elements, in the same method. Most of those were relaxed by a learned potential and then loosely by DFT, which in a few left the potential's cell as it was.", "In our tests the cohesive energies of 22 transition metals missed by 0.4 eV per atom on average, and a compound carries its elements' errors in proportion.", "The states at the Fermi level are averaged over about 0.1 eV.", "The formation energy is relative to bcc Nb, ferromagnetic fcc Ni and fcc Cu.", "Our list of phases has no other structure of this formula, so none was compared."], "structure": {"cell": {"a": 4.178, "c": 5.223}, "sites": [["Nb", "2e", 0, 0, 0.2384], ["Ni", "2c", "1/3", "2/3", 0], ["Cu", "2d", "1/3", "2/3", 0.5]], "relaxed_in": "r²SCAN", "before_relaxation": {"source": "a calculated one from the Alexandria database", "space_group": "P6/mmm", "cell": {"a": 4.228, "c": 5.27}, "sites": [["Nb", "2e", 0, 0, 0.2392], ["Ni", "2c", "1/3", "2/3", 0], ["Cu", "2d", "1/3", "2/3", 0.5]]}}, "values": {"formation_energy_eV_per_atom": -0.08, "energy_above_hull_meV_per_atom": 66, "cohesive_energy_eV_per_atom": 5.07, "band_gap_eV": 0.0, "states_at_fermi_level_per_eV_per_atom": 0.8, "unenhanced_sommerfeld_coefficient_mJ_per_K2_per_mol_of_atoms": 1.89, "density_g_per_cm3": 9.05, "volume_Å3_per_atom": 13.16, "magnetic_order": "none", "dimensions_of_bonding": 3, "is_polar": false, "nearest_neighbours_Å": {"Cu–Cu": 2.41, "Ni–Ni": 2.41, "Nb–Nb": 2.49}, "neighbours": {"Nb": "2 Nb at 2.49 and 2.73 Å, 6 Ni at 2.71 Å and 6 Cu at 2.77 Å", "Ni": "3 Ni at 2.41 Å, 2 Cu at 2.61 Å and 6 Nb at 2.71 Å", "Cu": "3 Cu at 2.41 Å, 2 Ni at 2.61 Å and 6 Nb at 2.77 Å"}, "lowest_mixture_of_other_formulas": [{"formula": "Nb7Ni6", "space_group": "R-3m", "share_of_atoms": 0.578, "formation_energy_eV_per_atom": -0.21, "structure_is_from": "the Materials Project"}, {"formula": "Cu", "share_of_atoms": 0.333}, {"formula": "NbNi3", "space_group": "Pmmn", "share_of_atoms": 0.089, "formation_energy_eV_per_atom": -0.281, "structure_is_from": "the Materials Project"}], "energy_above_that_mixture_meV_per_atom": 66}, "notes_on_the_results": {"notes": ["No lower state came from starting with parallel or opposed spins."]}, "run_times": {"relaxation_and_ground_state": ["The learned potential PET-OMat, first guess at the structure, which DFT may not use (6 atoms): 9 s on 4 vCPUs (AMD EPYC).", "r²SCAN single point, 17 runs: from 8 s (6 atoms, 567 k-points, light settings) to 40 s (12 atoms, 324 k-points, spin-polarised, light settings) on 4 vCPUs (Intel Xeon), summing to 5.2 min.", "r²SCAN single point, 2 runs (12 atoms, spin-polarised, light settings): 9 s (350 k-points) and 20 s (432 k-points) on 16 vCPUs.", "r²SCAN relaxation (6 atoms, 567 k-points, 6 steps): 17 s on 4 vCPUs (Intel Xeon).", "r²SCAN single point with band energies (6 atoms, 800 k-points, bands at 228 k-points): 17 s on 4 vCPUs (Intel Xeon).", "Together these used 32 vCPU-minutes."]}}